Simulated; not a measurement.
{"formula": "Y(HSeO3)(SeO3)·2H2O", "space_group": "P2_12_12_1", "property": "refractive index and optical absorption", "method": {"name": "r²SCAN+rVV10 by independent particles, moved to HSE06's gap, without excitons, local fields, phonons or spin–orbit coupling", "program": "dft", "known_error": "In our tests on 54 crystals with direct gaps over 1.2 eV, it missed the refractive index measured below the gap by 3% on average, while Abbe numbers were about a quarter too high, and absorption near the edge was often only half the measured."}, "notes": ["Local fields would lower the index and the absorption most for light polarised perpendicular to its layers. In our tests on four layered semiconductors, that index less the one within the layers was 0.2 to 0.6 too high, so a large birefringence may be half the real one, and a small one many times too small or of the wrong sign.", "The onsets share the error of HSE06's gap. In our tests on 19 crystals other than halides to which it gave over 6 eV, HSE06 missed the measured gap, mostly an edge of absorption, by 0.65 eV on average, and was usually too narrow.", "The remaining notes are on the crystal's structure and ground state.", "The gap in r²SCAN+rVV10 is typically 20 to 30% too narrow, by our tests."], "structure": {"cell": {"a": 6.558, "b": 6.874, "c": 15.908}, "sites": [["Y", "4a", 0.124, 0.1176, 0.2163], ["H", "4a", 0.0246, 0.4265, 0.0986], ["H", "4a", 0.0456, 0.253, 0.8966], ["H", "4a", 0.106, 0.2583, 0.0375], ["H", "4a", 0.1889, 0.1683, 0.5488], ["H", "4a", 0.1815, 0.0759, 0.9167], ["Se", "4a", 0.1299, 0.3242, 0.4242], ["Se", "4a", 0.1528, 0.3777, 0.727], ["O", "4a", 0.0323, 0.8883, 0.6993], ["O", "4a", 0.0608, 0.2082, 0.5192], ["O", "4a", 0.105, 0.9071, 0.0993], ["O", "4a", 0.0871, 0.1674, 0.9423], ["O", "4a", 0.1093, 0.3099, 0.0959], ["O", "4a", 0.1459, 0.1204, 0.3639], ["O", "4a", 0.1866, 0.4396, 0.2596], ["O", "4a", 0.192, 0.7992, 0.2663]], "relaxed_in": "r²SCAN+rVV10", "starting_structure": "a measured one from the Crystallography Open Database"}, "values": {"refractive_index_at_long_wavelengths": 1.74, "electronic_permittivity": 3.01, "refractive_index_at_589_nm": 1.76, "refractive_index_at_589_nm_by_polarisation": {"along a": 1.78, "along b": 1.76, "along c": 1.74}, "birefringence_at_long_wavelengths": 0.039, "birefringence_at_589_nm": 0.041, "abbe_number": 45, "onset_of_direct_absorption_at_1_per_μm_eV": 6.25, "onset_above_band_gap_eV": 0.11, "onset_of_direct_absorption_at_10_per_μm_eV": 6.31, "direct_absorption_at_589_nm_per_μm": 0, "efficiency_of_an_ideal_solar_cell_0.5_μm_thick_by_direct_absorption_percent": 0.0}, "ground_state": {"method": "r²SCAN+rVV10", "program": "dft", "energy_above_hull_meV_per_atom": 0, "magnetic_order": "none"}, "notes_on_the_results": {"notes": ["Every transition is moved up by 1.10 eV, which makes the least direct gap 6.25 eV, as in HSE06. The band gap in HSE06 is 6.14 eV, and without phonons nothing is absorbed between the two.", "The transition across r²SCAN+rVV10's least direct gap, at Γ, is forbidden or nearly so: its Kane energy 2|p|²/m is under 0.01 eV. The first transition at that point whose mean Kane energy is 1 eV or more lies 0.57 eV higher. But absorption is strong just above that gap, so the transition across the least direct gap doesn't describe the edge.", "The polarisations' onsets lie close together: their spread, from where one reaches 1 per μm to where all do, is 0.03 eV.", "Up to 13 eV, the mean ε₂, smoothed by 0.1 eV, has peaks of 3.1 at 7.4 eV, 3.0 at 9.5 eV and 3.2 at 12.0 eV."]}, "run_times": {"this_property": ["HSE06 single point with band energies (64 atoms, 8 k-points, bands at 7 k-points): 67 s on 32 vCPUs (AMD EPYC).", "r²SCAN+rVV10 single point with independent-particle optics (64 atoms, 24 k-points, 378 bands, k·p interpolation between the k-points): 85 s on 16 vCPUs (AMD EPYC).", "r²SCAN+rVV10 single point with independent-particle optics (64 atoms, 24 k-points, 1 k-point for the optics, 129 empty bands): 63 s on 16 vCPUs (AMD EPYC).", "Together these used 75 vCPU-minutes."]}}